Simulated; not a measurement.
{"formula": "Ba2PdAg3Sb4", "space_group": "P-4m2", "property": "electric field gradients and quadrupole couplings", "method": {"name": "r²SCAN+rVV10", "program": "our DFT code", "known_error": "In our tests on 74 crystals, 83 quadrupole couplings of various elements lay typically 10% from the measured ones, and within 25% four times in five, though small ones can be far off."}, "notes": ["The gradients are for atoms at rest. Vzz is the tensor's principal value of largest size. A coupling is the size of eQVzz/h, for the isotope's tabulated quadrupole moment Q (Stone, IAEA, INDC(NDS)-0833, 2021). A site's number counts its element's sites in the structure's order.", "Spin–orbit coupling is left out, which can move the gradients at and beside Sb. In our tests it moved some heavy elements' by next to nothing, and Bi's in Bi₂Se₃ by over half.", "The gradient at Pd is what is left of large parts that cancel. In our repeats of gradients over 0.3 × 10²¹ V/m² that passed our other checks, our DFT code's and VASP's sizes differed by over a quarter at 3 of 36 sites of Pd and 12 of 55 of Pt."], "caution": "Some of these results are doubtful; see the notes after them.", "structure": {"cell": {"a": 4.827, "c": 11.224}, "sites": [["Ba", "2g", 0, 0.5, 0.2398], ["Pd", "1a", 0, 0, 0], ["Ag", "1b", 0.5, 0.5, 0], ["Ag", "2g", 0, 0.5, 0.6354], ["Sb", "1c", 0.5, 0.5, 0.5], ["Sb", "1d", 0, 0, 0.5], ["Sb", "2g", 0, 0.5, 0.8788]], "relaxed_in": "r²SCAN+rVV10", "starting_structure": "a calculated one from the Alexandria database"}, "values": {"sites": {"Ba": {"Vzz_1e21_V_per_m2": -1.47, "asymmetry": 0.51, "isotope": "137Ba", "quadrupole_coupling_size_MHz": 8.4, "highest_NQR_line_MHz": 4.38}, "Pd": {"Vzz_1e21_V_per_m2": 0.66, "asymmetry": 0.0, "isotope": "105Pd", "quadrupole_coupling_size_MHz": 10.6, "highest_NQR_line_MHz": 3.18}, "Ag1": {"Vzz_1e21_V_per_m2": 0.53, "asymmetry": 0.0}, "Ag2": {"Vzz_1e21_V_per_m2": -3.52, "asymmetry": 0.09}, "Sb1": {"Vzz_1e21_V_per_m2": -28.9, "asymmetry": 0.0, "Vzz_axis": "along c", "isotope": "121Sb", "quadrupole_coupling_size_MHz": 380, "highest_NQR_line_MHz": 114}, "Sb2": {"Vzz_1e21_V_per_m2": -27.6, "asymmetry": 0.0, "Vzz_axis": "along c", "isotope": "121Sb", "quadrupole_coupling_size_MHz": 363, "highest_NQR_line_MHz": 109}, "Sb3": {"Vzz_1e21_V_per_m2": -3.24, "asymmetry": 0.96, "Vzz_axis": "at right angles to c", "isotope": "121Sb", "quadrupole_coupling_size_MHz": 42.6, "highest_NQR_line_MHz": 11.3}}}, "ground_state": {"method": "r²SCAN+rVV10", "program": "our DFT code", "energy_above_hull_meV_per_atom": 60, "magnetic_order": "none"}, "notes_on_the_results": {"notes": ["By Löwdin's projections, Sb1's p orbital along the axis of Vzz holds 1.40 electrons, and the two across it 1.10 each on average; Sb2's p orbital along the axis of Vzz holds 1.38 electrons, and the two across it 1.10 each on average; Sb3's p orbital along the axis of Vzz holds 1.30 electrons, and the two across it 1.25 each on average. These counts move charge from anions to cations, so they compare only between sites with like neighbours, and to about 0.03 electron. In our tests such counts followed large changes of a gradient, but not always those of about 10%.", "At Ba, Pd, Ag1 and Ag2, a coarser mesh of k-points may change the gradient by up to a quarter, or by 0.04 × 10²¹ V/m² where it is small.", "Where the asymmetry is near 1, Vzz's sign and axis say little."]}, "run_times": {"this_property": ["Our DFT code, r²SCAN+rVV10 single point with electric field gradients, 2 runs (10 atoms): 25 s (726 k-points) and 31 s (1,440 k-points) on 16 vCPUs (AMD EPYC).", "Our DFT code, r²SCAN+rVV10 single point (10 atoms, 384 k-points): 59 s on 4 vCPUs (AMD EPYC).", "Together these used 19 vCPU-minutes."]}}